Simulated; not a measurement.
{"formula": "Y3Ni2Ga4", "space_group": "C2/m", "property": "plasma frequency and Fermi velocity", "method": {"name": "r²SCAN", "program": "The DFT code and BoltzTraP2 26.3.1", "known_error": "In our tests on 28 metals, its plasma frequencies missed the measured ones by 13% in the median and were mostly too high, most of all in the magnets Fe and FeSn, at 1.7 and 2.6 times the measured."}, "notes": ["BoltzTraP2 interpolated the bands from 2664 irreducible k-points. The sums over the Fermi surface are at 300 K, without spin–orbit coupling. The plasma frequency is Drude's, unscreened. All electrons are taken to have one mean free path λ, which isn't calculated. Correlations that make electrons heavier are left out."], "structure": {"cell": {"a": 10.406, "b": 4.245, "c": 8.3, "beta": 111.39}, "sites": [["Y", "2a", 0, 0, 0], ["Y", "4i", 0.3227, 0, 0.3562], ["Ni", "4i", 0.4005, 0, 0.7317], ["Ga", "4i", 0.0308, 0, 0.361], ["Ga", "4i", 0.2668, 0, 0.9195]], "relaxed_in": "r²SCAN", "starting_structure": "a calculated one from the Alexandria database"}, "values": {"plasma_frequency_eV": 2.92, "rms_fermi_velocity_1e5_m_per_s": 3.74, "resistivity_times_mean_free_path_1e-16_ohm_m2": 23.5, "lowest_plasma_frequency_eV": 2.44, "highest_plasma_frequency_eV": 3.45, "resistivity_times_mean_free_path_along_best_axis_1e-16_ohm_m2": 18.3, "resistivity_times_mean_free_path_along_worst_axis_1e-16_ohm_m2": 32.8}, "ground_state": {"method": "r²SCAN", "program": "dft", "energy_above_hull_meV_per_atom": 26, "magnetic_order": "none"}, "notes_on_the_results": {"notes": ["The plasma frequency is 3.45 eV along b, 2.78 normal to the bc plane and 2.44 along c, with a root mean square of 2.92. On their own k-mesh, these sums have 0.44 states per eV and atom at the Fermi level.", "The resistivity times λ is 18.3 × 10⁻¹⁶ Ω m² along b, 23.5 at 7° from the normal to the bc plane and 32.8 at 7° from c, with a harmonic mean of 23.5."]}, "run_times": {"this_property": ["r²SCAN single point with band energies, 8 runs (9 atoms, 288 k-points): from 10 s (bands at 134 k-points) to 34 s (bands at 1,332 k-points) on 16 vCPUs (AMD EPYC), summing to 2.8 min.", "BoltzTraP2, band interpolation and Boltzmann transport, 4 runs (9 atoms, 6 bands): from 3 s (134 irreducible k-points) to 41 s (2,664 irreducible k-points) on 4 vCPUs, summing to 52 s.", "Together these used 48 vCPU-minutes."]}}